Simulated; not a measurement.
{"formula": "Nb2NiSe2S4", "space_group": "C2/m", "property": "Seebeck coefficient against doping and temperature", "of": {"carriers": "electrons"}, "method": {"name": "Boltzmann equation at a constant relaxation time, on HSE06's bands with spin–orbit coupling, as our own script fitted them to its levels and r²SCAN's", "program": "The DFT code and BoltzTraP2 26.3.1", "known_error": "In our tests on five undoped semimetals at 300 K, it had the wrong sign in two, and missed the measured coefficients by 8 to 79 μV/K, while it gave another, Fe₂VAl, a false gap of about 1 eV. In later tests with the DFT code on ScAs and WSi₂, whose bands overlap by over 1 eV, it had the right signs, and missed their small coefficients by up to 7 μV/K. Our only test on a doped crystal whose bands overlap by over 0.1 eV in r²SCAN was Cu₃SbSe₄, which is really a semiconductor, and there it missed measured coefficients by up to 370 μV/K. Our checks add no k-points between the lines that a note describes, so a value can occasionally be off by several times what they show, above all where many bands cross near an edge, as in a supercell."}, "notes": ["Each mass is that of one parabolic band with as many electrons and the same conductivity or Seebeck coefficient. Those are of the electrons alone, and count the undoped crystal's own among them.", "While one sign of carrier conducts, the coefficient depends on how the relaxation time changes with energy, and not on its length. The second set of values has scattering in proportion to the density of states, which in doped crystals missed measurements by more, nearly always falling short, and sometimes had the wrong sign. Among undoped semimetals it had the measured sign in CoSi, NbP, NbAs, TaAs and ScAs, but on r²SCAN's bands not in Fe₂VAl.", "Doping only moves the Fermi level in the static crystal's bands, which is crude at 10²¹ per cm³. Phonon drag and polarons are left out, and whether the crystal can be so doped or so heated isn't calculated."], "caution": "Some of these results are doubtful; see the notes after them.", "values": {"net_doping_per_cm3": [1e+18, 1e+19, 1e+20, 1e+21], "seebeck_coefficient_microvolt_per_K": {"300 K": [-5, -5, -4, -1], "600 K": [-6, -6, -5, -3], "900 K": [-6, -6, -6, -7]}, "seebeck_coefficient_with_scattering_by_density_of_states_microvolt_per_K": {"300 K": [3, 2, -4, -5], "600 K": [40, 39, 32, -7], "900 K": [52, 51, 47, 5]}, "seebeck_coefficient_by_axis_microvolt_per_K": {"best conducting": {"300 K": [-6, -6, -5, -2], "600 K": [-6, -6, -6, -3], "900 K": [-6, -6, -6, -6]}, "second": {"300 K": [2, 2, 5, 6], "600 K": [1, 1, 2, 0], "900 K": [-3, -3, -3, -11]}, "third": {"300 K": [null, null, null, null], "600 K": [null, null, null, null], "900 K": [null, null, null, null]}}, "conductivity_over_relaxation_time_1e18_per_ohm_m_s": {"300 K": [83, 83, 84, 85], "600 K": [82, 82, 83, 85], "900 K": [82, 82, 83, 86]}, "conductivity_over_relaxation_time_by_axis_1e18_per_ohm_m_s": {"best conducting": {"300 K": [220, 220, 220, 230], "600 K": [220, 220, 220, 230], "900 K": [220, 220, 220, 230]}, "second": {"300 K": [30, 30, 30, 25], "600 K": [29, 29, 28, 27], "900 K": [28, 28, 28, 28]}, "third": {"300 K": [null, null, null, null], "600 K": [null, null, null, null], "900 K": [null, null, null, null]}}, "undoped_seebeck_coefficient_microvolt_per_K": {"300 K": -5, "600 K": -6, "900 K": -6}, "undoped_seebeck_coefficient_with_scattering_by_density_of_states_microvolt_per_K": {"300 K": 3, "600 K": 40, "900 K": 52}, "undoped_seebeck_coefficient_by_axis_microvolt_per_K": {"best conducting": {"300 K": -6, "600 K": -6, "900 K": -6}, "second": {"300 K": 2, "600 K": 1, "900 K": -3}, "third": {"300 K": null, "600 K": null, "900 K": null}}, "undoped_conductivity_over_relaxation_time_1e18_per_ohm_m_s": {"300 K": 83, "600 K": 82, "900 K": 82}, "undoped_conductivity_over_relaxation_time_by_axis_1e18_per_ohm_m_s": {"best conducting": {"300 K": 220, "600 K": 220, "900 K": 220}, "second": {"300 K": 30, "600 K": 29, "900 K": 28}, "third": {"300 K": null, "600 K": null, "900 K": null}}, "undoped_carriers_of_each_sign_per_cm3": {"300 K": 6.4e+20, "600 K": 6.6e+20, "900 K": 6.8e+20}, "fermi_level_above_the_conduction_band_bottom_eV": {"300 K": [0.12, 0.13, 0.14, 0.25], "600 K": [0.12, 0.12, 0.13, 0.25], "900 K": [0.12, 0.12, 0.13, 0.26]}, "conductivity_mass_in_electron_masses": {"300 K": [0.71, 0.71, 0.73, 0.84], "600 K": [0.75, 0.75, 0.76, 0.83], "900 K": [0.78, 0.78, 0.79, 0.83]}, "seebeck_mass_in_electron_masses": {"300 K": [1.5, 1.5, 1.4, 1.0], "600 K": [1.3, 1.3, 1.3, 1.1], "900 K": [1.3, 1.3, 1.2, 1.1]}, "highest_power_factor_over_relaxation_time_1e10_W_per_m_K2_s": {"300 K": 0.18, "600 K": 0.26, "900 K": 0.42}, "doping_at_that_power_factor_per_cm3": {"300 K": 1e+17, "600 K": 1e+17, "900 K": 1e+21}, "seebeck_coefficient_at_that_power_factor_microvolt_per_K": {"300 K": -5, "600 K": -6, "900 K": -7}, "overlap_of_these_bands_eV": 0.56}, "structure": {"cell": {"a": 12.18, "b": 3.317, "c": 9.865, "beta": 116.62}, "sites": [["Ni", "2a", 0, 0, 0], ["Nb", "4i", 0.3204, 0, 0.7107], ["Se", "4i", 0.0024, 0, 0.7663], ["S", "4i", 0.1997, 0, 0.116], ["S", "4i", 0.335, 0, 0.4555]], "relaxed_in": "r²SCAN+rVV10", "starting_structure": "a calculated one from the Open Quantum Materials Database"}, "ground_state": {"method": "r²SCAN+rVV10", "program": "dft", "energy_above_hull_meV_per_atom": 30, "magnetic_order": "none"}, "notes_on_the_results": {"notes": ["The bands are r²SCAN's, corrected by a fit to HSE06's own levels at 66 k-points. Near the edges the fit misses a point that is left out of it by about 28 meV, on average.", "The bands have an overlap of 0.56 eV. A narrow gap or an overlap can change much with the method, and these results with it. HSE06 was made self-consistent on a thin k-mesh, which can widen a narrow gap by about 0.05 eV.", "Within 0.3 eV of their bottom, the conduction bands have minima at a point near k = (0.01, 0.47, 0.49) (2 valleys), at Γ (one valley, 0.23 eV higher) and at a point near k = (0, 0, 0.06) (2 valleys, 0.23 eV higher). Here k is in the reciprocal axes of the conventional cell. Valleys with a barrier of under 15 meV between them count as one. Where two bands cross, the interpolation can make the crossing look like a valley.", "The sums count the calculated bands' states within 1.2 eV of the band edges, with BoltzTraP2's limit on the Fermi function's argument (fd._FD_XMAX) set to 60. For the second set, our script finds the mean squared velocity at each energy in bins of 0.005 meV, on up to eight randomly shifted k-meshes.", "BoltzTraP2 interpolated the bands from 1,131 k-points that symmetry leaves distinct, and misses further points in and around the overlap by about 8 meV. The crystal's lattice planes lie up to 8.8 Å apart, so each k-point near a band edge was put on a line of 12 across the zone, at right angles to those planes. As a check, the sums were repeated with lines of half as many, and with a Fourier series that is smoother from one line to the next, and on a coarser mesh of the interpolated bands, each time with other random shifts. That changes the given tables of Seebeck coefficients and conductivities by 5% or less, with a coefficient's size taken as at least 86 μV/K and at most 500. The values along an axis are null wherever it conducts under 2% as well as the best, since the fit's errors of a few meV can exceed the bands' own dispersion along it.", "If the real crystal has a gap, even HSE06 may leave it too narrow or closed, since the structure was relaxed without one, which can move the bonds that set it.", "The undoped crystal's own electrons and holes change the coefficient by 10 μV/K or more up to 10²¹ per cm³ at 300 K, up to 10²¹ at 600 K and up to 10²¹ at 900 K, and the second set's often at heavier doping and lower temperature too. Those values hang on the overlap, and on giving electrons and holes the same relaxation time.", "The undoped values hang on the overlap, and the coefficient above all on the assumption that electrons and holes have the same relaxation time. At 300, 600 and 900 K the two sets disagree even in its sign, so the bands alone don't settle it.", "The values without an axis are for grains of all orientations side by side. In so low a symmetry the axes are the conductivity's principal ones, which are found anew at each doping and temperature. It can conduct under 5% as well along the third as it does at best, so the coefficient there is of little use, and a few carriers of the other sign can set it.", "The highest power factor is sought among the dopings of 10¹⁷ to 10²¹ per cm³ that give the coefficient the carriers' own sign, and leave the Fermi level within 0.5 eV of the overlap. At 300, 600 and 900 K it is still rising at one of those limits. At 300, 600 and 900 K its coefficient is under 100 μV/K in size, so the carriers' own conduction of heat would leave a poor thermoelectric."]}, "run_times": {"this_property": ["r²SCAN single point (9 atoms, 54 k-points): 13 s on 4 vCPUs (Intel Xeon).", "r²SCAN single point (9 atoms, 480 k-points): 11 s on 16 vCPUs (AMD EPYC).", "r²SCAN single point with band energies, 3 runs (9 atoms, 288 k-points): from 7 s (bands at 83 k-points) to 24 s (bands at 1,216 k-points) on 16 vCPUs (AMD EPYC), summing to 43 s.", "r²SCAN single point with band energies (9 atoms, 288 k-points, bands at 30 k-points): 29 s on 4 vCPUs (Intel Xeon).", "r²SCAN+SOC single point with band energies, 10 runs (9 atoms, 400 k-points): from 20 s (bands at 5 k-points) to 38 s (bands at 96 k-points) on 16 vCPUs (AMD EPYC), summing to 5.0 min.", "Gaussian-process model of a hybrid's correction to the bands, 5 runs: 1 to 2 s each on 4 vCPUs (Intel Xeon), summing to 6 s.", "HSE06+SOC single point with band energies, 4 runs (9 atoms, 30 k-points, light settings): from 87 s to 1.7 min (both of those: bands at 12 k-points) on 16 vCPUs (AMD EPYC), summing to 6.5 min.", "r²SCAN+SOC single point with band energies, 4 runs (9 atoms, 400 k-points): from 59 s to 2.4 min (both of those: bands at 139 k-points) on 16 vCPUs (Intel Xeon), summing to 6.2 min.", "BoltzTraP2, band interpolation and Boltzmann transport, 4 runs (9 atoms, 7 bands): from 37 s to 77 s (both of those: 1,131 irreducible k-points) on 4 vCPUs (AMD EPYC), summing to 4.2 min.", "BoltzTraP2, band interpolation and search for valleys (9 atoms, 7 bands, 582 irreducible k-points): 32 s on 4 vCPUs (AMD EPYC).", "Together these used 5.3 vCPU-hours."]}}